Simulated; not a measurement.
{"formula": "CoRuF6", "space_group": "R-3", "property": "electronic permittivity and Born charges", "method": {"name": "HSE06 perturbation theory, with the ions held, on the structure from r²SCAN+U (U = 2.3 eV on Co), in its magnetic order and averaged over that order's domains", "program": "dft", "known_error": "In our tests of HSE06 on 15 magnetic insulators, beside four in which it gave no value or didn't finish, the electronic permittivity was typically 6% from the measured one, and no crystal's mean error was much over 10%, except in two compounds of Eu, whose values were 20 and 51% too high, but no tested crystal had a moment on a 4d or 5d metal."}, "notes": ["The indices and the reflectance, at normal incidence, hold well below the gap and above the vibrations, and the polarisability is by Clausius and Mossotti's relation. A single permittivity is a mean over directions, and the single index and the reflectance follow from the mean electronic permittivity. The principal indices are listed lowest first, and the birefringence is their spread.", "Tensors have x along a and y in the plane of a and b, and a Born tensor is that of the atom at its site's listed position, with a row for each direction of the field.", "The structure's stability wasn't tested in HSE06.", "The remaining notes are on the crystal's structure and ground state.", "r²SCAN+U can choose the wrong magnetic order, or give one to a crystal that really has none."], "caution": "Some of these results are doubtful; see the notes after them.", "structure": {"cell": {"a": 5.019, "c": 13.707}, "sites": [["Co", "3a", 0, 0, 0], ["Ru", "3b", 0, 0, 0.5], ["F", "18f", 0.0125, 0.3645, 0.2487]], "relaxed_in": "r²SCAN+U (U = 2.3 eV on Co)", "starting_structure": "a calculated one, made by putting other elements into a structure from the Materials Project or the Crystallography Open Database and relaxing it with the learned potential PET-OMat"}, "values": {"electronic_permittivity": 2.86, "refractive_index": 1.69, "principal_refractive_indices": [1.678, 1.678, 1.713], "birefringence": 0.035, "reflectance_below_the_gap": 0.066, "electronic_polarisability_Å3_per_formula_unit": 9.09, "electronic_permittivity_tensor": [[2.82, 0, 0], [0, 2.82, 0], [0, 0, 2.94]], "born_charges_e": [{"site": "Co", "mean": 2.55, "tensor": [[2.42, -0.46, 0], [0.46, 2.42, 0], [0, 0, 2.8]]}, {"site": "Ru", "mean": 4.18, "tensor": [[4.13, 0.37, 0], [-0.37, 4.13, 0], [0, 0, 4.28]]}, {"site": "F", "mean": -1.12, "tensor": [[-1.14, -0.52, 0.64], [-0.55, -1.04, 0.58], [0.65, 0.56, -1.18]]}]}, "ground_state": {"method": "r²SCAN+U", "program": "dft", "energy_above_hull_meV_per_atom": 0, "magnetic_order": "antiferromagnetic"}, "notes_on_the_results": {"notes": ["Where the gap without exact exchange is narrow or closed, as it is here, HSE06's electronic permittivity can be far off.", "The remaining notes are on the crystal's structure and ground state.", "In its magnetic order, a distortion strains the crystal by up to 0.5% and shifts atoms by up to 0.03 Å, which is averaged out in the structure that is given.", "The crystal has moments on Ru, which has no U, and in our tests on such compounds the gap in r²SCAN+U was typically a third of HSE06's.", "The ground state leaves out spin–orbit coupling, which is strong on Ru, and can change or remove the moments, and with them the order and any gap."]}, "run_times": {"this_property": ["HSE06 single point (16 atoms, 48 k-points, spin-polarised): 15 min on 16 vCPUs (AMD EPYC).", "HSE06 DFPT permittivity and Born charges with their ground state (16 atoms, 48 k-points, further k-points of its own for the field's response, spin-polarised): 7.0 min on 32 vCPUs (AMD EPYC).", "Together these used 7.6 vCPU-hours."]}}